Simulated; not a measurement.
{"formula": "Mg3Pd2AuIn3", "space_group": "P-62m", "property": "relaxed structure and formation energy", "method": {"name": "r²SCAN", "program": "dft", "known_error": "On alloys and other crystals with few anions or none in our tests, it missed measured formation enthalpies by 0.05 eV per atom and volumes by 1.5% on average. Its competing phases and elements may have used any of our builds. Put on one zero, their energies agreed within 0.13 meV per atom in nine of ten, but about one magnetic run in fifty ended in another state."}, "notes": ["A learned potential took the relaxation's first steps, and DFT finished it. No distortion of lower symmetry was looked for, except any that an order of spins or orbitals brings, so the crystal may be unstable against one.", "The values with spin–orbit coupling rest on a further run, with no atom moved. All the others leave it out.", "The hull is built from a list of measured and predicted phases of these elements, in the same method. Most of those were relaxed by a learned potential and then loosely by DFT, which in a few left the potential's cell as it was.", "In our tests the cohesive energies of 22 transition metals missed by 0.4 eV per atom on average, and a compound carries its elements' errors in proportion.", "The states at the Fermi level are averaged over about 0.1 eV.", "Our list of phases has no other structure of this formula, so none was compared."], "structure": {"cell": {"a": 7.682, "c": 3.287}, "sites": [["Mg", "3f", 0.2819, 0, 0], ["Pd", "2c", "1/3", "2/3", 0], ["Au", "1b", 0, 0, 0.5], ["In", "3g", 0.6177, 0, 0.5]], "relaxed_in": "r²SCAN", "before_relaxation": {"source": "a calculated one from the Alexandria database", "space_group": "P-62m", "cell": {"a": 7.75, "c": 3.326}, "sites": [["Mg", "3f", 0.2823, 0, 0], ["Pd", "2c", "1/3", "2/3", 0], ["Au", "1b", 0, 0, 0.5], ["In", "3g", 0.6169, 0, 0.5]]}}, "values": {"formation_energy_eV_per_atom": -0.496, "energy_above_hull_meV_per_atom": 26, "cohesive_energy_eV_per_atom": 3.16, "band_gap_eV": 0.0, "states_at_fermi_level_per_eV_per_atom": 0.23, "unenhanced_sommerfeld_coefficient_mJ_per_K2_per_mol_of_atoms": 0.54, "density_g_per_cm3": 8.18, "volume_Å3_per_atom": 18.66, "magnetic_order": "none", "formation_energy_with_spin_orbit_eV_per_atom": -0.503, "band_gap_with_spin_orbit_eV": 0.0, "states_at_fermi_level_with_spin_orbit_per_eV_per_atom": 0.23, "dimensions_of_bonding": 3, "is_polar": false, "nearest_neighbours_Å": {"Mg–Au": 2.72, "Mg–Pd": 2.78, "Pd–In": 2.9}, "neighbours": {"Mg": "2 Au at 2.72 Å, 2 Pd at 2.78 Å, 6 In (2 at 3.06 and 4 at 3.11 Å) and 2 Mg at 3.29 Å", "Pd": "3 Mg at 2.78 Å, 6 In at 2.90 Å and 2 Pd at 3.29 Å", "Au": "6 Mg at 2.72 Å and 3 In at 2.94 Å", "In": "4 Pd at 2.90 Å, 1 Au at 2.94 Å, 6 Mg (2 at 3.06 and 4 at 3.11 Å) and 2 In at 3.29 Å"}, "shortest_distances_of_other_pairs_Å": {"Au–Au": 3.29}, "lowest_mixture_of_other_formulas": [{"formula": "MgPd2In2", "space_group": "P-3m1", "share_of_atoms": 0.451, "formation_energy_eV_per_atom": -0.617, "structure_is_from": "Alexandria"}, {"formula": "Mg5Pd2In4", "space_group": "Pbam", "share_of_atoms": 0.229, "formation_energy_eV_per_atom": -0.38, "structure_is_from": "Alexandria"}, {"formula": "MgAuIn", "space_group": "F-43m", "share_of_atoms": 0.208, "formation_energy_eV_per_atom": -0.464, "structure_is_from": "Alexandria"}, {"formula": "Mg5Au3", "space_group": "I4/mcm", "share_of_atoms": 0.111, "formation_energy_eV_per_atom": -0.542, "structure_is_from": "Alexandria"}], "energy_above_that_mixture_meV_per_atom": 26}, "notes_on_the_results": {"notes": ["The formation energy is relative to hcp Mg, fcc Pd (ferromagnetic in r²SCAN, unlike the real metal; the moments lower that metal by about 10 meV per Pd atom), fcc Au and tetragonal In.", "No lower state came from starting with parallel spins."]}, "run_times": {"relaxation_and_ground_state": ["The learned potential PET-MAD, first guess at the structure, which DFT may not use (9 atoms): 10 s on 4 vCPUs (Intel Xeon).", "r²SCAN single point, 5 runs (9 atoms): from 7 s (275 k-points, light settings) to 15 s (735 k-points) on 4 vCPUs (Intel Xeon), summing to 59 s.", "r²SCAN relaxation (9 atoms, 275 k-points, 4 steps): 16 s on 4 vCPUs (Intel Xeon).", "r²SCAN relaxation (9 atoms, 735 k-points, 5 steps): 16 s on 16 vCPUs (Intel Xeon).", "r²SCAN single point with band energies (9 atoms, 300 k-points, bands at 144 k-points): 14 s on 16 vCPUs (Intel Xeon).", "r²SCAN single point with density of states (9 atoms, 144 k-points, 1,152-point k-mesh for the density of states): 17 s on 4 vCPUs (Intel Xeon).", "r²SCAN+SOC single point with density of states (9 atoms, 144 k-points, 1,152-point k-mesh for the density of states): 42 s on 16 vCPUs (Intel Xeon).", "Together these used 26 vCPU-minutes."]}}